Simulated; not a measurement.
{"property": "formation energy and charge levels of a defect in a 2D semiconductor or insulator", "host": "monolayer WS₂ (2H) under 4% biaxial tension", "formula": "WS2", "defect": "Co on a site of W", "symbol": "Co_W", "series": ["Atoms on a site of W, in monolayer WS₂ under 4% biaxial tension, with what is put in changing", "Co_W in monolayer WS₂, with the biaxial strain changing"], "method": "Plane-wave PAW DFT in our DFT code, on a free-standing monolayer that repeats only in its plane, with no symmetry and no vibrations. r²SCAN+rVV10 made 89 rough relaxations in a cell of 48 sites at one k-point, from different sites, remade bonds, random moves and net spins, and from the lowest neutral shapes among 120 relaxations in a learned potential. The search had no starts from the learned potential PET-MAD. In 3,051 other cases its starts gave a neutral form over 0.1 eV (4% of a typical gap) below the other first starts' in 1.0%, and such a form of another defect in 2.4%. That test covered only neutral states. r²SCAN+rVV10 relaxed the lowest few at each charge in the main cell of 108 sites at Γ, and HSE06, which has no dispersion here, relaxed the lowest few of those, and each charge's shape at the next. r²SCAN+rVV10 also tried HSE06's lowest. rev-vdW-DF2 relaxed only r²SCAN+rVV10's lowest, or failing that HSE06's. Each of these three functionals has its own lattice, which is strained and held. Forces were brought under 0.025 eV/Å. The charges from −2 to +2 were tried. The screened hybrid is a single point on HSE06's structure. It is r²SCAN with a share of exact exchange that follows the sheet's calculated screening, from 6% at short range to 100% at long range. Spin–orbit coupling is only in the values that name it, which are single points with any moment along the normal. Each listed charge's lowest state in the main cell was tested by our DFT code's search for lower electronic states. A charged cell is corrected to a lone defect by our own form of the dielectric-slab correction (after Komsa and others, Phys. Rev. X 4, 031044), with r²SCAN+rVV10's static polarisabilities and the far atoms' potentials.", "lab_check_and_known_error": "This kind missed its lab check for levels, sites and ionisation energies, and passed it for the type of doping. The levels were measured by tunnelling in Mo and W dichalcogenides on substrates, while these sheets are free, and are themselves uncertain by 0.1 to 0.35 eV. With spin–orbit shifts added, HSE06's one-electron levels missed 21 measured depths by 0.30 eV on average (14% of the gap, against a mark of 10%), mostly by being shallower, and ordered 87% of clearly different pairs rightly. Its charge transition levels missed 12 by 0.29 eV (15%), the screened hybrid's by 0.27 (14%), and both ordered only 55% rightly. HSE06 had the measured type of doping in 24 of 26 cases, and the site, shape or spin in 10 of 14, some of them measured on thicker crystals, and two hosts' ionisation energies missed by 3% on average. Before doubtful measurements were set aside those were 25 of 29, 10 of 15 and, for three hosts, 6%. No formation energy was checked against a measurement. In r²SCAN+rVV10, and mostly in Mo and W dichalcogenides, a cell about twice as large moved formation energies and levels by 0.02 eV on average (under 1% of the mean energy or gap), though a shallow carrier's can move by 0.2. In that functional VASP repeated 49 formation energies to 0.02 eV on average (0.7% of their mean size), and 99 levels to under 0.01 eV (0.3% of the gap). In 59 cases from across this kind, a search with three times the starts found an HSE06 state that was over 0.1 eV lower (4% of a typical gap) at 10 of 195 charges, by up to 0.85 eV, though at none in a Mo or W dichalcogenide.", "definitions": "A defect counts as named while its guests stay near their sites and no other atom leaves its own by most of a bond. Other defects of the same atoms, such as swaps, weren't searched in full. Charge transition levels are thermodynamic, between the lowest shapes and spins found at each charge, and include the weakly screened energy of charging a sheet in vacuum. Of the band gaps, only the screened hybrid's and G₀W₀'s have that energy too, so a level just beyond another method's edge (a negative depth) can be inside a free sheet's gap. The screened hybrid's depths can be a few tenths of an eV too large, as its gap is mostly wider than G₀W₀'s and lacks spin–orbit coupling. A substrate or a dielectric would narrow the gap, and make donors and acceptors shallower. A carrier spreads over the cell if its mean weight on the outer half of the atoms is over 60% of that on all. A charge that is only such a carrier isn't counted, and a method that doesn't hold a charge has no value for its levels. A defect that is positive at mid-gap acts as a donor, and one that is negative as an acceptor, while a neutral one may still be a deep trap. There two charges are given where a level lies within 0.1 eV, and a neutral defect's spread carrier counts as given up. The screening length is 2π times the in-plane polarisability. One-electron levels are Kohn–Sham eigenvalues above that method's valence band, aligned by the far atoms with no charge correction. They're among the ten bands on either side of the last filled one, less those that spread over the cell. Without spin or spin–orbit coupling each holds two electrons. HSE06's solid reservoirs have r²SCAN+rVV10's cells, which are scaled to its own minimum unless they hold layers, chains or molecules. In a limit that is rich in one of the host's elements, the monolayer sets the other's, and no further compound is considered. A method in which the monolayer is unstable against its elements has no such limits. Heights count from the bent sheet, and nearest atoms are in Å from the defect's middle, with z along the normal. Moments are Hirshfeld's. A small v is a vacancy.", "notes": ["The functionals differ over magnetic metals, and HSE06 suits them least, so formation energies from metallic Co are less sure, though the levels don't rest on that. In HSE06, r²SCAN+rVV10 and rev-vdW-DF2 that metal has 2.0, 1.7 and 1.6 μB, and a cohesion of 3.2, 4.9 and 5.2 eV an atom.", "At the charge +2, HSE06 didn't hold a further hole at the defect.", "In HSE06 the level to the charge -2 lies well inside the conduction band, and isn't listed."], "host_values": {"lattice_constants_Å": {"HSE06": [3.285], "r²SCAN+rVV10": [3.297], "rev-vdW-DF2": [3.3]}, "bonds_in_HSE06_Å": {"W–S": [2.43]}, "band_gap_eV": {"HSE06": 1.38, "screened hybrid": 1.91, "r²SCAN+rVV10": 1.02, "rev-vdW-DF2": 1.01, "r²SCAN+rVV10 with spin–orbit coupling": 0.99}, "valence_band_from_the_vacuum_eV": {"HSE06": -5.89, "screened hybrid": -6.17, "r²SCAN+rVV10": -5.69, "rev-vdW-DF2": -5.74, "r²SCAN+rVV10 with spin–orbit coupling": -5.67}, "static_screening_length_in_r²SCAN+rVV10_Å": 41.2, "formation_energy_eV_per_formula_unit": {"HSE06": -2.58, "r²SCAN+rVV10": -2.39, "rev-vdW-DF2": -2.34}}, "formation_energy_when_neutral_eV": {"from hcp Co and bcc W": {"HSE06": 3.45, "r²SCAN+rVV10": 3.53, "rev-vdW-DF2": 3.7}, "on the two limits": "They are lower bounds, since a guest's own compounds with the host's elements may form first, which can raise them by several eV.", "W-rich, with Co from hcp Co": {"HSE06": 3.45, "r²SCAN+rVV10": 3.53, "rev-vdW-DF2": 3.7}, "S-rich, with Co from hcp Co": {"HSE06": 0.87, "r²SCAN+rVV10": 1.13, "rev-vdW-DF2": 1.35}}, "charge_with_the_Fermi_level_at_mid_gap": {"HSE06": "0", "screened hybrid": "0", "r²SCAN+rVV10": "0", "rev-vdW-DF2": "0"}, "charges_stable_within_the_gap": {"HSE06": [0, -1], "screened hybrid": [1, 0, -1]}, "charge_transition_levels": [{"transition": "(+1/0)", "from_the_vacuum_eV": {"HSE06": -5.96, "screened hybrid": -5.94, "r²SCAN+rVV10": -5.9, "rev-vdW-DF2": -5.88, "r²SCAN+rVV10 with spin–orbit coupling": -5.89}, "above_the_valence_band_eV": {"HSE06": -0.08, "screened hybrid": 0.22, "r²SCAN+rVV10": -0.21, "rev-vdW-DF2": -0.15, "r²SCAN+rVV10 with spin–orbit coupling": -0.22}, "below_the_conduction_band_eV": {"HSE06": 1.45, "screened hybrid": 1.68, "r²SCAN+rVV10": 1.22, "rev-vdW-DF2": 1.15, "r²SCAN+rVV10 with spin–orbit coupling": 1.2}}, {"transition": "(0/-1)", "from_the_vacuum_eV": {"HSE06": -5.01, "screened hybrid": -4.99, "r²SCAN+rVV10": -4.98, "rev-vdW-DF2": -4.96, "r²SCAN+rVV10 with spin–orbit coupling": -4.95}, "above_the_valence_band_eV": {"HSE06": 0.88, "screened hybrid": 1.18, "r²SCAN+rVV10": 0.71, "rev-vdW-DF2": 0.78, "r²SCAN+rVV10 with spin–orbit coupling": 0.72}, "below_the_conduction_band_eV": {"HSE06": 0.5, "screened hybrid": 0.73, "r²SCAN+rVV10": 0.31, "rev-vdW-DF2": 0.23, "r²SCAN+rVV10 with spin–orbit coupling": 0.26}}], "agreement_of_the_methods": "HSE06, r²SCAN+rVV10 and rev-vdW-DF2 agree on the sign of the formation energy from the elements, and span 0.25 eV, or 7% of the largest. HSE06, screened hybrid, r²SCAN+rVV10 and rev-vdW-DF2 agree on its charge at mid-gap. From the vacuum, the 4 functionals' (+1/0) levels span 0.08 eV, or 6% of HSE06's gap. From the vacuum, the 4 functionals' (0/-1) levels span 0.05 eV, or 4% of HSE06's gap.", "states": [{"charge": 1, "method": "HSE06", "net_spin_μB": 2, "structure": "One Co lies on a site of W, with 6 S at 2.50 (×4) and 2.54 (×2) Å and 6 W at 3.34 (×4) and 3.37 (×2) Å.", "largest_moments_μB": ["Co 2.42", "W -0.25", "W -0.24", "W -0.14", "W -0.12", "S 0.08", "S 0.08"], "Bader_charges_e": ["Co +0.95"], "one_electron_levels_in_the_gap_eV": {"HSE06": ["0.52: up, empty, 62% on W, 34% on S", "0.57: up, empty, 63% on W, 33% on S", "0.99: up, empty, 68% on W, 28% on S", "0.63: down, empty, 54% on W, 33% on S, 13% on Co", "0.80: down, empty, 64% on W, 29% on S, 7% on Co"], "r²SCAN+rVV10 with spin–orbit coupling": ["0.12: empty", "0.28: empty", "0.49: empty", "0.52: empty", "0.56: empty", "0.69: empty"]}, "charge_correction_eV": 0.68, "nearest_atoms": ["Co 0.00 0.00 0.00", "S -1.73 -0.99 1.51", "S -1.73 -0.99 -1.51", "S 1.73 -1.00 1.51", "S 1.73 -1.00 -1.51", "S 0.00 2.03 1.52", "S 0.00 2.03 -1.52", "W -3.33 -0.07 0.00", "W -1.70 -2.87 0.00", "W 3.34 -0.08 0.00", "W 1.70 -2.88 0.00", "W 1.62 2.95 0.00", "W -1.63 2.95 0.00"], "next_states_found": [{"higher_by_eV": {"HSE06": 0.43}, "net_spin_μB": 2, "structure": "One Co lies 0.21 Å sideways from a site of W, with 6 S at 2.34 (×2), 2.37 (×2) and 2.64 (×2) Å and 4 W at 3.16, 3.23, 3.26 and 3.45 Å."}, {"higher_by_eV": {"HSE06": 0.59}, "net_spin_μB": 0, "structure": "One Co lies 0.25 Å along the normal and 0.49 Å sideways from a site of W, with 5 S at 2.23 (×2), 2.31 (×2) and 2.47 Å and 4 W at 2.93 (×2) and 3.33 (×2) Å. From it, that site's other neighbours are 1 S at 3.45 Å."}]}, {"charge": 0, "method": "HSE06", "net_spin_μB": 3, "structure": "One Co lies 0.10 Å sideways from a site of W, with 6 S at 2.47 (×2) and 2.54 (×4) Å and 6 W at 3.26 (×2), 3.34 (×2) and 3.44 (×2) Å.", "largest_moments_μB": ["Co 2.47", "W 0.33", "W 0.31", "W -0.28", "W -0.24", "S 0.11", "S 0.11"], "Bader_charges_e": ["Co +0.96"], "one_electron_levels_in_the_gap_eV": {"HSE06": ["0.01: up, filled, 62% on W, 34% on S", "0.76: up, empty, 61% on W, 35% on S", "1.01: up, empty, 67% on W, 29% on S", "0.89: down, empty, 56% on W, 31% on S, 13% on Co", "1.14: down, empty, 67% on W, 27% on S, 6% on Co"], "r²SCAN+rVV10 with spin–orbit coupling": ["0.08: filled", "0.40: empty", "0.59: empty", "0.71: empty", "0.85: empty", "0.97: empty"]}, "nearest_atoms": ["Co 0.00 0.00 0.00", "S 0.00 1.95 1.52", "S 0.00 1.95 -1.52", "S -1.71 -1.10 1.50", "S -1.72 -1.10 -1.50", "S 1.72 -1.11 1.50", "S 1.72 -1.11 -1.51", "W 1.61 2.84 0.00", "W -1.62 2.84 0.00", "W -3.33 -0.16 0.00", "W 3.33 -0.17 0.00", "W -1.70 -2.99 0.00", "W 1.70 -3.00 0.00"], "next_states_found": [{"higher_by_eV": {"HSE06": 0.11}, "net_spin_μB": 1, "structure": "One Co lies 0.14 Å sideways from a site of W, with 6 S at 2.46 (×2) and 2.56 (×4) Å and 4 W at 3.24 (×2) and 3.34 (×2) Å. Its moments are opposed (a broken-symmetry state), so this isn't a true gap between multiplets."}, {"higher_by_eV": {"HSE06": 0.34}, "net_spin_μB": 5, "structure": "One Co lies 0.08 Å sideways from a site of W, with 6 S at 2.51 Å and 6 W at 3.28 (×2), 3.40 (×2) and 3.42 (×2) Å."}]}, {"charge": -1, "method": "HSE06", "net_spin_μB": 4, "structure": "One Co lies 0.05 Å sideways from a site of W, with 6 S at 2.50 (×4) and 2.53 (×2) Å and 6 W at 3.29 (×2), 3.37 (×2) and 3.39 (×2) Å.", "largest_moments_μB": ["Co 2.54", "W 0.31", "W 0.31", "W 0.29", "W 0.29", "W -0.24", "W -0.24"], "Bader_charges_e": ["Co +0.99"], "one_electron_levels_in_the_gap_eV": {"HSE06": ["0.19: up, filled, 60% on W, 36% on S", "0.30: up, filled, 62% on W, 34% on S", "1.08: up, empty, 67% on W, 30% on S", "1.26: down, empty, 57% on W, 31% on S, 12% on Co", "1.29: down, empty, 72% on W, 24% on S"], "r²SCAN+rVV10 with spin–orbit coupling": ["0.23: filled", "0.39: filled", "0.63: empty", "0.88: empty"]}, "charge_correction_eV": 0.75, "nearest_atoms": ["Co 0.00 0.00 0.00", "S 0.00 2.04 1.50", "S 0.00 2.04 -1.51", "S 1.76 -0.94 1.51", "S 1.76 -0.94 -1.51", "S -1.76 -0.94 1.51", "S -1.76 -0.94 -1.51", "W 1.71 -2.81 0.00", "W -1.71 -2.81 0.00", "W -1.64 2.97 0.00", "W 1.64 2.97 0.00", "W 3.37 0.00 0.00", "W -3.37 0.00 0.00"], "next_states_found": [{"higher_by_eV": {"HSE06": 0.13}, "net_spin_μB": 2, "structure": "One Co lies 0.05 Å sideways from a site of W, with 6 S at 2.52 Å and 6 W at 3.32 (×2), 3.38 (×2) and 3.39 (×2) Å. Its moments are opposed (a broken-symmetry state), so this isn't a true gap between multiplets."}, {"higher_by_eV": {"HSE06": 0.38}, "net_spin_μB": 6, "structure": "One Co lies on a site of W, with 6 S at 2.50 (×4) and 2.52 (×2) Å and 6 W at 3.33 (×2), 3.37, 3.39 and 3.42 (×2) Å."}]}], "lowest_neutral_shapes_of_the_search": [{"method": "r²SCAN+rVV10, roughly, in the small cell", "above_the_lowest_eV": 0.0, "net_spin_μB": 3, "structure": "One Co lies 0.10 Å sideways from a site of W, with 6 S at 2.45 (×2) and 2.49 (×4) Å and 6 W at 3.26 (×2), 3.30 (×2) and 3.41 (×2) Å."}, {"method": "r²SCAN+rVV10, roughly, in the small cell", "above_the_lowest_eV": 0.07, "net_spin_μB": 1, "structure": "One Co lies 0.23 Å along the normal and 0.55 Å sideways from a site of W, with 5 S at 2.23 (×2), 2.28 (×2) and 2.48 Å and 4 W at 2.88, 2.91, 3.29 and 3.42 Å. From it, that site's other neighbours are 1 S at 3.43 Å."}, {"method": "r²SCAN+rVV10, roughly, in the small cell", "above_the_lowest_eV": 0.28, "net_spin_μB": 1, "structure": "One Co lies 0.37 Å sideways from a site of W, with 6 S at 2.28 (×2), 2.30 (×2), 2.69 and 2.73 Å and 4 W at 3.00, 3.03, 3.34 and 3.43 Å."}], "run_times": ["r²SCAN+rVV10 single point in our DFT code (48 atoms): 14 s on 4 vCPUs (AMD EPYC).", "r²SCAN+rVV10 rough relaxations of the search, up to eight in turn, in our DFT code, 19 runs (48 atoms): 58 to 1,013 s each on 4 vCPUs (AMD EPYC 9755).", "relaxations with a learned potential, and not DFT (48 atoms): 9 s on one shared H100.", "r²SCAN+rVV10 single point in our DFT code, 6 runs (108 atoms): 60 to 155 s each on 16 vCPUs (AMD EPYC 9755, Intel Xeon, Intel Xeon 6975P-C).", "r²SCAN+rVV10 relaxation in our DFT code, 15 runs (108 atoms): 115 to 457 s each on 16 vCPUs (AMD EPYC 9755, Intel Xeon 6975P-C).", "HSE06 single point in our DFT code (108 atoms): 100 s on 16 vCPUs (AMD EPYC).", "HSE06 relaxation in our DFT code, 18 runs (108 atoms): 17 to 46 s each on one H100.", "HSE06 search for a lower electronic state in our DFT code, 4 runs (108 atoms): 55 to 95 s each on one H100.", "r²SCAN+rVV10 search for a lower electronic state in our DFT code, 6 runs (108 atoms): 361 to 1,010 s each on 16 vCPUs (AMD EPYC 9755, Intel Xeon 6975P-C).", "screened hybrid single point in our DFT code (108 atoms): 24 s on one H100.", "screened hybrid single point with a search for a lower electronic state in our DFT code, 4 runs (108 atoms): 118 to 169 s each on one H100.", "rev-vdW-DF2 single point in our DFT code (108 atoms): 43 s on 16 vCPUs (Intel Xeon).", "rev-vdW-DF2 relaxation with a search for a lower electronic state in our DFT code, 4 runs (108 atoms): 148 to 238 s each on 16 vCPUs (AMD EPYC 9755, Intel Xeon 6975P-C, Intel Xeon Platinum 8488C).", "r²SCAN+rVV10 spin–orbit single point in our DFT code (108 atoms): 14 s on one H100.", "r²SCAN+rVV10 spin–orbit single point with a search for a lower electronic state in our DFT code, 4 runs (108 atoms): 36 to 45 s each on one H100."]}